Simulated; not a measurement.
{"formula": "Bi2MoSbO8", "space_group": "Cmmm", "property": "altermagnetism and spin splitting", "method": {"name": "r²SCAN+U (U = 2.7 eV on Mo)", "program": "dft", "known_error": "Its classing of a given order agreed with a second analysis for all 137 antiferromagnets in our tests, so it is as sure as the calculated order and structure."}, "notes": ["The values leave out spin–orbit coupling.", "The remaining notes are on the crystal's structure and ground state.", "The gap in r²SCAN+U may be too narrow, but a U on Mo or W can also open a gap in a crystal that is really a metal.", "r²SCAN+U can choose the wrong magnetic order, or give one to a crystal that really has none.", "A U can give moments to a compound with one d electron that really has none, as it does the metal SrVO₃, and VO₂, whose ions really pair."], "structure": {"cell": {"a": 7.128, "b": 7.236, "c": 6.557}, "sites": [["Bi", "4k", 0, 0, 0.2512], ["Mo", "2b", 0.5, 0, 0], ["Sb", "2c", 0.5, 0, 0.5], ["O", "4g", 0.2423, 0, 0], ["O", "4h", 0.2184, 0, 0.5], ["O", "8n", 0, 0.3266, 0.2569]], "relaxed_in": "r²SCAN+U (U = 2.7 eV on Mo)", "starting_structure": "a calculated one from the Alexandria database"}, "values": {"is_altermagnet": false, "largest_spin_moment_within_a_sphere_μB": 0.51}, "ground_state": {"method": "r²SCAN+U", "program": "dft", "energy_above_hull_meV_per_atom": 143, "magnetic_order": "antiferromagnetic"}, "notes_on_the_results": {"notes": ["In the calculated order, spins are opposed in all of the Mo–Mo pairs at 5.08 Å and in all at 6.56 Å. The real crystal's pattern can be another.", "It isn't an altermagnet, since a translation takes one spin's atoms to the other's, which makes the two spins' bands the same at every k-point. None of the orders that were searched is one."]}}